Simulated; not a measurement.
{"formula": "Ru2FeSi", "space_group": "P4/mmm", "property": "magnetocrystalline anisotropy and orbital moments", "method": {"name": "r²SCAN with spin–orbit coupling, in the projected form, by second variation, summed by tetrahedra", "program": "dft", "known_error": "On 20 ferromagnetic metals in our tests, given their measured structures and orders, it had the measured easy direction for 16 and the anisotropy constant within a factor of two for 10, but another order can reverse its sign. r²SCAN has no unique form for spins that can tilt. On 60 random magnets with small cells, in the DFT code but with smearing, older PAW data and coarser k-meshes, the spin–orbit part in its multicollinear form, which we trust less, differed from the projected form's by a median of 21%, and had the other sign for 6. In the projected form, second variation came within 10% of self-consistent runs for 56 of the 58 of those that had both."}, "notes": ["The anisotropy is for 0 K, and includes the dipolar energy. We haven't tested the orbital moments against measurements.", "The remaining notes are on the crystal's structure and ground state.", "r²SCAN puts the magnetic metals Cr, Fe and Co too low in energy beside many of their compounds, so one that has been made can seem unstable, most of all where that element is among its competing phases.", "r²SCAN can give a metal moments that are too large, or that the real one lacks, and can choose the wrong order."], "values": {"anisotropy_constant_MJ_per_m3": 1.62, "anisotropy_energy_meV_per_magnetic_atom": 0.51, "easy_axis": "c", "direction_is_clear_of_the_k_point_error": true, "orbital_moments_μB": {"spins along c": {"Fe": 0.056}, "spins along a": {"Fe": 0.057}}}, "structure": {"cell": {"a": 4.139, "c": 2.943}, "sites": [["Ru", "2e", 0, 0.5, 0.5], ["Fe", "1a", 0, 0, 0], ["Si", "1c", 0.5, 0.5, 0]], "relaxed_in": "r²SCAN", "starting_structure": "a calculated one from the Open Quantum Materials Database"}, "ground_state": {"method": "r²SCAN", "program": "dft", "energy_above_hull_meV_per_atom": 36, "magnetic_order": "antiferromagnetic"}, "notes_on_the_results": {"notes": ["In the calculated order, spins are parallel out to 2.94 Å, and opposed in all of the Fe–Fe pairs at 4.14 Å and in all at 5.08 Å. The real crystal's pattern can be another.", "Spin–orbit coupling is added to the collinear state by second variation. In r²SCAN the spin moments within atomic spheres are Fe ±3.13 μB.", "The easy axis is c. Spins at right angles to it, along a, cost 0.51 meV per magnetic atom more, so K = 1.62 MJ/m³, to within about 0.11 from the k-points and how they are summed.", "In meV per magnetic atom, the energy along a less that along c is made of +0.45 from spin–orbit coupling in second variation with smearing, −0.01 from removing the smearing and +0.07 from the dipolar fields between the atoms (without a sample's shape). Half the change in each element's spin–orbit energy is Ru +0.51, Fe −0.08, Si +0.00. That splits what two elements cause together equally between them, and would add up to the first part if second order were exact.", "Orbital moments are means over a site's atoms, projected on orthogonalised (Löwdin) atomic orbitals, in second variation, and positive where parallel to the atom's spin.", "The dipolar part is summed over the spin density of the run without spin–orbit coupling. It leaves out each atom's field on itself, taking an atom to be all the points that lie nearest to it.", "In its projected form, r²SCAN sees the spin density only along the direction that is being tested, so a tilt of the spins away from that direction has no exchange field.", "The finest k-mesh has 13,500 points. The directions' energies are summed on it by tetrahedra, which have no smearing but converge more slowly with the k-mesh. The density, the spin and orbital moments and the elements' shares have a Gaussian smearing of 0.1 eV. The PAW data and the cutoff, of 561 eV, are the defaults of the DFT code.", "The remaining notes are on the crystal's structure and ground state.", "The crystal lies 36 meV per atom above another structure of this formula, one from the Materials Project in space group Fm-3m."]}, "run_times": {"this_property": ["r²SCAN single point (8 atoms, 500 k-points, spin-polarised): 22 s on 4 vCPUs (Intel Xeon).", "NumPy and SciPy, dipolar sum over the spin density: 4 s on 4 vCPUs (Intel Xeon).", "r²SCAN single point with force-theorem magnetic anisotropy, continued from the converged state, 2 runs (8 atoms, 500 k-points, spin-polarised): 3.5 min (4,000-point k-mesh for the non-self-consistent bands) and 6.2 min (13,500-point k-mesh for the non-self-consistent bands) on 4 vCPUs (Intel Xeon).", "Together these used 40 vCPU-minutes."]}}